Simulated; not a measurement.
{"title": "On LaCl₃(10-10), one La atom takes 3 CH₃COO in exchange for the surface's halide", "sort": "ligand exchange", "process": "A model of a step in thermal atomic layer etching. Materials and reagents are varied systematically, so this pair needn't be a known or workable etch.", "surface": "LaCl₃(10-10). The reacting atom is one of the top La atoms, chosen for its low coordination. It starts with 8 Cl as neighbours, of which no Cl is terminal.", "notation": "Each energy is that of its equation's right side less the left, so it's negative where energy is released. What isn't in square brackets is a gas.", "series": [{"series": "On LaCl₃(10-10), one La atom takes 3 of an anionic ligand in exchange for the surface's halide", "what_changes": "the ligand", "here": "CH₃COO"}, {"series": "On LaCl₃(10-10), one La atom takes one CH₃COO after another", "what_changes": "their number", "here": 3}, {"series": "On chlorides, heavier halides and chlorinated surfaces, a metal atom takes as many CH₃COO as its valence", "what_changes": "the surface", "here": "LaCl₃(10-10)"}], "method": {"slab": "The slab was cut from the crystal, at r²SCAN+rVV10's lattice, as a stoichiometric and nonpolar one whose ending the learned potential PET-MAD chose. Both its sides were relaxed in r²SCAN+rVV10 before its lowest atoms were held. For this record DFT relaxed all but the 24 held atoms of the slab's 96 (La₂₄Cl₇₂), in a periodic cell of 14.92 by 15.09 Å at 60° (1.96 nm²) that is 32.5 Å high.", "dft": "Plane-wave PAW DFT in our DFT code, with a cutoff of 570 eV (around which the plane waves fade out), the Γ point alone, Gaussian smearing of 0.02 eV and a dipole correction. Each gas is one molecule in a box, at the same cutoff. Structures were converged on r²SCAN+rVV10's own forces, to 0.03 eV/Å unless a doubt says otherwise, by our optimiser, in which a learned potential only chooses the next point. Each energy is then a single point with a search for lower electronic states, magnetic ones included. The values in HSE06-D3(BJ), rev-vdW-DF2, RPBE and ωB97M-V are such single points on r²SCAN+rVV10's structures, and not those methods' own minima or saddles. RPBE has no dispersion term, so can put a state that dispersion binds, as it does a large adsorbed molecule, far too high.", "search": "Each changed surface was searched with the potential PET-MAD-S 1.6, learned from r²SCAN without spin, with D3(BJ) added, in 432 to 480 relaxations from random starts, short hot dynamics, ligands placed anew and hops of anions. Only forms in which every ligand is whole and bonded to the reacting atom, and no other metal atom has moved by over 1.6 Å, were counted. Those counts include a deeper search, from new starts and with more moves of anions, for the surface with 2 CH₃COO on its La atom and 2 Cl fewer, the surface with 3 CH₃COO on its La atom and 3 Cl fewer and the surface without its La atom and 3 Cl. The vacancy was also searched without the limit on moves, which gained 0.1 eV at most. Molecules' shapes and spins were searched with the learned potential OrbMol-v2. DFT relaxed the lowest one or few of each, and its own lowest is given. A lower form may exist.", "crystal": "The bulk crystal is LaCl₃ in the space group P6_3/m, relaxed in r²SCAN+rVV10, with a 4×4×5 mesh of k-points."}, "known_errors": ["This sort missed our check against the temperatures at which chlorosilanes and TiCl₄ begin to etch fluoride powders, which tests only an order. Over 17 cases, the energy of an atom's whole removal from one flat face in r²SCAN+rVV10 put 28 of 38 like pairs (74%) in the measured order, where the mark was 75% and chance gives 50%. Those cases rest on seven slabs, and no other ligand or sort of surface was tested.", "A search with twice the effort and another seed led DFT to a form of one of the changed surfaces over 0.1 eV lower in 11 of 46 repeated cases (by up to 1.33 eV). Those repeats were made without any deeper search. On halides, slabs with 1.5 to 2.1 times the atoms changed 12 cases' energies by 0.076 eV on average (2.1% of their mean size), and by at most 0.22. VASP, on the same structures and where it found the same total moments, changed 26 cases' energies by 0.035 eV on average (1.3% of their mean size), and by at most 0.18. A finer k-mesh changed 24 cases' energies by 0.007 eV on average (0.2% of their mean size), and by at most 0.08.", "With two or more ligands on the atom, one search alone can miss a far lower form. ", "Molecules and crystals passed our check of the changes between like cases, against measured or tabulated enthalpies, which include the vibrations that these energies lack. r²SCAN+rVV10's mean errors, with their shares of the enthalpies' mean size, were 0.17 eV (5%) for 19 sublimations of halides, 0.10 eV (9%) for 13 gaseous dimers and adducts, 0.31 eV (33%) for 9 gas reactions that each exchange two to four F for Cl (half of it from InF₃ alone) and 0.33 eV (35%) for 4 reactions that form gaseous acetylacetonates. In the first two groups its values mostly lie above the enthalpies. On r²SCAN+rVV10's structures the four shares were 4, 8, 50 and 52% in HSE06-D3(BJ); 11, 10, 39 and 46% in rev-vdW-DF2; 43, 42, 41 and 53% in RPBE; 4, 5, 35 and 24% in ωB97M-V.", "Energies are electronic ones, extrapolated to no smearing, with no zero-point, thermal or entropy terms and no spin–orbit coupling. They hold for this slab and coverage, and the slab's size wasn't varied for this case.", "These are differences between minima. No barrier was calculated, nor any decomposition of the ligands, and each gas is the one written molecule, though some would condense or form larger ones."], "values": [{"quantity": "energy to take up the last ligand from its acid", "definition": "[the surface with 2 CH₃COO on its La atom and 2 Cl fewer] + CH₃COOH → [the surface with 3 CH₃COO on its La atom and 3 Cl fewer] + HCl", "eV": {"r²SCAN+rVV10": -0.12, "HSE06-D3(BJ)": 0.03, "rev-vdW-DF2": -0.08, "RPBE": 0.51, "ωB97M-V": -0.18}, "agreement": "The 4 methods with dispersion lie on both sides of zero, and span 0.21 eV, or 175% of r²SCAN+rVV10's value. RPBE, without dispersion, has the opposite sign to r²SCAN+rVV10."}, {"quantity": "energy for the atom to leave with its ligands", "definition": "[the surface with 3 CH₃COO on its La atom and 3 Cl fewer] → [the surface without its La atom and 3 Cl] + La(CH₃COO)₃", "eV": {"r²SCAN+rVV10": 5.18, "HSE06-D3(BJ)": 5.2, "rev-vdW-DF2": 4.65, "RPBE": 1.61, "ωB97M-V": 5.69}, "agreement": "The 4 methods with dispersion agree on the sign, and span 1.04 eV, or 20% of r²SCAN+rVV10's value. RPBE, without dispersion, has the same sign as r²SCAN+rVV10."}, {"quantity": "energy for the atom to leave as its plain halide", "definition": "[the starting surface] → [the surface without its La atom and 3 Cl] + LaCl₃", "eV": {"r²SCAN+rVV10": 4.93, "HSE06-D3(BJ)": 5.1, "rev-vdW-DF2": 4.51, "RPBE": 2.21, "ωB97M-V": 5.44}, "agreement": "The 4 methods with dispersion agree on the sign, and span 0.93 eV, or 19% of r²SCAN+rVV10's value. RPBE, without dispersion, has the same sign as r²SCAN+rVV10."}, {"quantity": "energy of the whole removal from this site", "definition": "[the starting surface] + 3 CH₃COOH → [the surface without its La atom and 3 Cl] + La(CH₃COO)₃ + 3 HCl", "eV": {"r²SCAN+rVV10": 4.5, "HSE06-D3(BJ)": 4.79, "rev-vdW-DF2": 4.03, "RPBE": 2.12, "ωB97M-V": 4.9}, "agreement": "The 4 methods with dispersion agree on the sign, and span 0.87 eV, or 19% of r²SCAN+rVV10's value. RPBE, without dispersion, has the same sign as r²SCAN+rVV10."}, {"quantity": "energy of the whole removal from the bulk crystal", "definition": "[one La atom's share of the bulk crystal] + 3 CH₃COOH → La(CH₃COO)₃ + 3 HCl", "eV": {"r²SCAN+rVV10": 3.06, "HSE06-D3(BJ)": 3.34, "rev-vdW-DF2": 2.71, "RPBE": 1.41, "ωB97M-V": 3.26}, "agreement": "The 4 methods with dispersion agree on the sign, and span 0.63 eV, or 21% of r²SCAN+rVV10's value. RPBE, without dispersion, has the same sign as r²SCAN+rVV10."}], "states": {"about": "All of these are r²SCAN+rVV10's, unless a key names another method. An atom's number is its place in the cell, and a bonded neighbour is any atom within about 1.3 times the sum of the covalent radii. A slab's gap and edges are those of the whole thin slab at its k-points, surface states and underside included, so they aren't the material's own. Where a molecule has no bound empty level, its LUMO is a state of its box. The dipole is the whole cell's, and is positive where its positive end is on top. Numbers differ from state to state. Positions are those of the reacting atom, its ligands and their bonded neighbours, or of the atoms around a vacancy, with the vacuum along +z.", "each": [{"state": "the starting surface", "formula": "La₂₄Cl₇₂", "bonded_neighbours_Å": {"La22": "8 Cl at 2.87 to 3.00"}, "bonds_that_tie_it_to_the_surface_Å": {"La22": [2.87, 2.87, 2.89, 2.93, 2.95, 2.95, 3.0, 3.0]}, "bader_charges_e": {"La22": 2.14}, "gap_eV": {"r²SCAN+rVV10": 4.34, "HSE06-D3(BJ)": 5.71}, "band_edges_from_the_vacuum_eV": {"r²SCAN+rVV10": {"highest_filled": -8.01, "lowest_empty": -3.68}, "HSE06-D3(BJ)": {"highest_filled": -8.57, "lowest_empty": -2.87}}, "dipole_e_Å": -0.01, "positions_Å": "La22 11.19 1.09 16.20; Cl56 10.42 -1.09 14.37; Cl57 13.23 -1.09 16.48; Cl65 12.98 1.09 13.88; Cl75 10.42 3.28 14.37; Cl76 13.23 3.28 16.48; Cl77 8.31 1.09 15.90; Cl85 10.32 -1.09 17.85; Cl89 10.31 3.28 17.85"}, {"state": "the surface with 2 CH₃COO on its La atom and 2 Cl fewer", "formula": "La₂₄C₄H₆O₄Cl₇₀", "other_starts_relaxed_by_dft_lie_higher_by_eV": [0.0, 0.0, 0.05], "bonded_neighbours_Å": {"La22": "O102 2.36, O95 2.46, Cl84 2.90, Cl75 2.92, Cl65 2.92, Cl76 2.93, Cl56 2.95, Cl57 3.02"}, "bonds_that_tie_it_to_the_surface_Å": {"La22": [2.9, 2.92, 2.92, 2.93, 2.95, 3.02]}, "ligands'_bonds_to_metal_atoms_Å": ["CH₃COO: O95–La20 2.71, O95–La22 2.46, C96–La20 2.95, O98–La20 2.43", "CH₃COO: O102–La22 2.36, O105–La14 2.32"], "rise_from_its_starting_place_Å": -0.06, "bader_charges_e": {"La22": 2.2, "O95": -1.3, "O98": -1.25, "O102": -1.29, "O105": -1.29, "sum over the ligands": -1.44}, "gap_eV": {"r²SCAN+rVV10": 4.35, "HSE06-D3(BJ)": 5.72}, "dipole_e_Å": 0.72}, {"state": "the surface with 3 CH₃COO on its La atom and 3 Cl fewer", "formula": "La₂₄C₆H₉O₆Cl₆₉", "other_starts_relaxed_by_dft_lie_higher_by_eV": [0.0, 0.03, 0.13], "bonded_neighbours_Å": {"La22": "O104 2.36, O108 2.44, O94 2.50, O111 3.00, Cl65 2.91, Cl77 2.94, Cl75 2.96, Cl56 2.98, Cl57 3.06, C109 3.10"}, "bonds_that_tie_it_to_the_surface_Å": {"La22": [2.91, 2.94, 2.96, 2.98, 3.06]}, "ligands'_bonds_to_metal_atoms_Å": ["CH₃COO: O94–La20 2.61, O94–La22 2.50, C95–La20 2.92, O97–La20 2.46", "CH₃COO: O101–La14 2.32, O104–La22 2.36", "CH₃COO: O108–La22 2.44, O111–La16 2.71, O111–La20 2.77, O111–La22 3.00"], "rise_from_its_starting_place_Å": -0.01, "bader_charges_e": {"La22": 2.22, "O94": -1.3, "O97": -1.25, "O101": -1.29, "O104": -1.29, "O108": -1.26, "O111": -1.32, "sum over the ligands": -2.21}, "gap_eV": {"r²SCAN+rVV10": 4.32, "HSE06-D3(BJ)": 5.7}, "band_edges_from_the_vacuum_eV": {"r²SCAN+rVV10": {"highest_filled": -7.27, "lowest_empty": -2.95}, "HSE06-D3(BJ)": {"highest_filled": -7.84, "lowest_empty": -2.14}}, "dipole_e_Å": 0.8, "positions_Å": "La14 11.20 -3.43 16.21; La16 14.84 3.30 14.11; La20 11.23 5.48 16.18; La22 11.21 1.21 16.19; Cl56 10.37 -1.13 14.54; Cl57 13.11 -1.16 16.50; Cl65 12.96 1.10 13.87; Cl75 10.44 3.33 14.27; Cl77 8.28 1.13 15.91; O94 10.42 3.28 17.33; C95 10.71 3.78 18.49; C96 10.23 3.08 19.72; O97 11.39 4.83 18.55; H98 9.14 2.99 19.66; H99 10.52 3.63 20.61; H100 10.64 2.07 19.73; O101 10.55 -2.22 18.07; C102 10.35 -1.11 18.65; C103 10.01 -1.13 20.11; O104 10.44 0.00 18.07; H105 9.18 -0.44 20.30; H106 9.75 -2.13 20.44; H107 10.87 -0.77 20.67; O108 12.91 1.94 17.78; C109 13.41 3.02 17.42; C110 14.28 3.78 18.35; O111 13.16 3.49 16.22; H112 14.05 3.50 19.38; H113 15.32 3.49 18.15; H114 14.21 4.85 18.20"}, {"state": "CH₃COOH", "formula": "C₂H₄O₂", "bonded_neighbours_Å": {"H1": "O2 0.97"}, "bader_charges_e": {"H1": 0.59, "O5": -1.23}}, {"state": "HCl", "formula": "HCl", "bonded_neighbours_Å": {"H1": "Cl2 1.28"}, "bader_charges_e": {"H1": 0.29, "Cl2": -0.29}}, {"state": "the surface without its La atom and 3 Cl", "formula": "La₂₃Cl₆₉", "other_starts_relaxed_by_dft_lie_higher_by_eV": [0.01, 0.19, 0.56], "bonded_neighbours_Å": {"Cl55": "La13 2.77, La14 2.88", "Cl73": "La21 2.77, La20 2.88", "Cl63": "La17 2.80, La16 2.80", "Cl85": "La20 2.76, La16 2.98", "Cl81": "La14 2.76, La17 2.98", "La14": "Cl81 2.76, Cl54 2.85, Cl55 2.88, Cl59 2.89, Cl82 2.90, Cl56 2.90, Cl76 2.94", "La20": "Cl85 2.76, Cl61 2.85, Cl73 2.88, Cl84 2.89, Cl68 2.89, Cl70 2.90, Cl69 2.93", "La16": "9 Cl at 2.80 to 3.09"}, "gap_eV": {"r²SCAN+rVV10": 4.16, "HSE06-D3(BJ)": 5.48}, "dipole_e_Å": 0.16, "positions_Å": "La14 18.58 9.74 15.98; La16 22.20 16.32 14.21; La20 18.58 18.67 15.98; Cl55 17.50 12.23 15.02; Cl63 20.38 14.20 14.05; Cl73 17.50 16.18 15.02; Cl81 20.50 11.62 16.61; Cl85 20.50 16.79 16.61"}, {"state": "La(CH₃COO)₃", "formula": "LaC₆H₉O₆", "bonded_neighbours_Å": {"La1": "O9 2.44, O16 2.44, O2 2.44, O5 2.44, O19 2.44, O12 2.45, C3 2.81, C17 2.81, C10 2.81"}, "bader_charges_e": {"La1": 2.25, "O2": -1.27, "O5": -1.27, "O9": -1.27, "O12": -1.26, "O16": -1.27, "O19": -1.27}, "homo_lumo_gap_eV": {"r²SCAN+rVV10": 5.35, "HSE06-D3(BJ)": 7.04}, "positions_Å": "La1 10.75 8.14 9.87; O2 12.34 6.63 8.79; C3 13.02 7.59 8.31; C4 14.21 7.29 7.45; O5 12.68 8.80 8.53; H6 14.91 8.13 7.46; H7 13.86 7.14 6.43; H8 14.69 6.38 7.78; O9 8.63 7.28 9.04; C10 8.24 8.42 8.65; C11 6.89 8.56 8.01; O12 8.98 9.45 8.80; H13 6.77 7.80 7.24; H14 6.13 8.37 8.77; H15 6.76 9.56 7.60; O16 10.76 7.28 12.15; C17 11.00 8.43 12.65; C18 11.10 8.58 14.14; O19 11.12 9.45 11.90; H20 11.59 7.72 14.57; H21 10.09 8.62 14.54; H22 11.62 9.50 14.40"}, {"state": "LaCl₃", "formula": "LaCl₃", "bonded_neighbours_Å": {"La1": "Cl3 2.58, Cl4 2.58, Cl2 2.58"}, "bader_charges_e": {"La1": 2.07, "Cl4": -0.69}}]}, "run_times": ["r²SCAN+rVV10 relaxation in our DFT code, with the learned potential PET-MAD choosing the steps, 17 runs (92 to 114 atoms): 38 to 399 s each on 16 vCPUs (AMD EPYC, Intel Xeon).", "r²SCAN+rVV10 single point in our DFT code, with a search for lower electronic states, 17 runs (92 to 114 atoms): 76 to 371 s each on 16 vCPUs (AMD EPYC, AMD EPYC 9755, Intel Xeon, Intel Xeon Platinum 8375C).", "search for low forms with the learned potential PET-MAD and D3(BJ), 9 runs (92 to 114 atoms): 737 to 2,940 s each on 16 vCPUs (AMD EPYC, Intel Xeon).", "search for low forms with the learned potential PET-MAD and D3(BJ) (96 atoms): 1,406 s on 32 vCPUs (AMD EPYC).", "rev-vdW-DF2 single point in our DFT code, with a search for lower electronic states, 5 runs (92 to 114 atoms): 58 to 176 s each on 16 vCPUs (AMD EPYC, AMD EPYC 9755).", "RPBE single point in our DFT code, with a search for lower electronic states, 5 runs (92 to 114 atoms): 40 to 213 s each on 16 vCPUs (AMD EPYC, Intel Xeon, Intel Xeon 6975P-C).", "HSE06-D3(BJ) single point in our DFT code, with a search for lower electronic states, 3 runs (92 to 96 atoms): 18 to 22 s each on one H200.", "ωB97M-V single point in our DFT code, with a search for lower electronic states, 3 runs (96 to 114 atoms): 46 to 68 s each on one H100.", "HSE06-D3(BJ) single point in our DFT code, with a search for lower electronic states, 2 runs (108 to 114 atoms): 22 to 25 s each on one H100.", "search for a molecule's low forms with the learned potential OrbMol-v2, 4 runs (2 to 22 atoms): 9 to 101 s each on 8 vCPUs (AMD EPYC, Intel Xeon).", "r²SCAN+rVV10 relaxation of a molecule in our DFT code, with the learned potential OrbMol-v2 choosing the steps, 4 runs (2 to 22 atoms): 13 to 36 s each on 16 vCPUs (AMD EPYC).", "r²SCAN+rVV10 single point of a molecule in our DFT code, with a search for lower electronic states, 3 runs (2 to 8 atoms): 37 to 40 s each on 8 vCPUs (AMD EPYC).", "rev-vdW-DF2 single point of a molecule in our DFT code, with a search for lower electronic states, 3 runs (2 to 8 atoms): 21 to 26 s each on 8 vCPUs (AMD EPYC).", "RPBE single point of a molecule in our DFT code, with a search for lower electronic states, 3 runs (2 to 8 atoms): 9 to 13 s each on 8 vCPUs (AMD EPYC).", "HSE06-D3(BJ) single point of a molecule in our DFT code, with a search for lower electronic states, 3 runs (2 to 8 atoms): 17 to 31 s each on 8 vCPUs (AMD EPYC).", "ωB97M-V single point of a molecule in our DFT code, with a search for lower electronic states, 3 runs (2 to 8 atoms): 60 to 117 s each on 8 vCPUs (AMD EPYC).", "ωB97M-V single point in our DFT code, with a search for lower electronic states, 2 runs (92 atoms): 45 to 48 s each on one H200.", "r²SCAN+rVV10 single point of a molecule in our DFT code, with a search for lower electronic states (22 atoms): 63 s on 16 vCPUs (AMD EPYC).", "rev-vdW-DF2 single point of a molecule in our DFT code, with a search for lower electronic states (22 atoms): 30 s on 16 vCPUs (AMD EPYC).", "RPBE single point of a molecule in our DFT code, with a search for lower electronic states (22 atoms): 24 s on 16 vCPUs (AMD EPYC).", "HSE06-D3(BJ) single point of a molecule in our DFT code, with a search for lower electronic states (22 atoms): 14 s on one H200.", "ωB97M-V single point of a molecule in our DFT code, with a search for lower electronic states (22 atoms): 40 s on one H200.", "r²SCAN+rVV10 single point of the bulk crystal in our DFT code, with a search for lower electronic states (8 atoms): 7 s on 16 vCPUs (AMD EPYC).", "rev-vdW-DF2 single point of the bulk crystal in our DFT code, with a search for lower electronic states (8 atoms): 5 s on 16 vCPUs (AMD EPYC).", "RPBE single point of the bulk crystal in our DFT code, with a search for lower electronic states (8 atoms): 5 s on 16 vCPUs (AMD EPYC).", "HSE06-D3(BJ) single point of the bulk crystal in our DFT code, with a search for lower electronic states (8 atoms): 97 s on 16 vCPUs (AMD EPYC).", "ωB97M-V single point of the bulk crystal in our DFT code, with a search for lower electronic states (8 atoms): 18 s on one H200."]}